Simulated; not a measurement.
{"formula": "CdReF6", "space_group": "R-3", "property": "band gap", "method": {"name": "HSE06, without phonons or spin–orbit coupling", "program": "dft", "known_error": "In our one test on a magnet of a 4d or 5d metal HSE06's gap was about 2 eV wider than the measured one, and in 44 magnetic insulators of 3d metals it missed by 0.7 eV on average."}, "notes": ["Whether the gap is direct is judged in the zone of the magnetic cell, which is twice as large as the crystal's primitive cell and folds its bands.", "Excitations within a partly filled d shell can absorb light far below this gap.", "Spin–orbit coupling, which is left out, may change this gap.", "The remaining notes are on the crystal's structure and ground state.", "The magnetic orders were compared without spin–orbit coupling, which is strong on Re, and can change which is lowest.", "r²SCAN can choose the wrong magnetic order, or give one to a crystal that really has none."], "structure": {"cell": {"a": 5.205, "c": 14.893}, "sites": [["Cd", "3a", 0, 0, 0], ["Re", "3b", 0, 0, 0.5], ["F", "18f", 0.0069, 0.3075, 0.5776]], "relaxed_in": "r²SCAN", "starting_structure": "a calculated one, made by putting other elements into a structure from the Materials Project or the Crystallography Open Database and relaxing it with the learned potential PET-OMat"}, "values": {"band_gap_eV": 3.98, "gap_type": "indirect, but nearly direct", "least_direct_gap_eV": 4.0, "band_gap_with_spin_orbit_eV": null}, "ground_state": {"method": "r²SCAN", "program": "dft", "energy_above_hull_meV_per_atom": 0, "band_gap_eV": 2.51, "band_gap_with_spin_orbit_eV": 2.21, "magnetic_order": "antiferromagnetic"}, "notes_on_the_results": {"notes": ["HSE06 with spin–orbit coupling isn't set up here for magnets. The change that the coupling makes in r²SCAN would leave a gap of 3.68 eV, but what it does to this partly filled shell there needn't hold in HSE06."]}, "run_times": {"this_property": ["HSE06 single point with band energies (16 atoms, 30 k-points, bands at 7 k-points, spin-polarised): 57 s on 16 vCPUs (AMD EPYC)."]}}